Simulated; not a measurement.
{"formula": "Cs3Sm2AcSe6", "space_group": "C2/m", "property": "relaxed structure and formation energy", "method": {"name": "r²SCAN+rVV10", "program": "our DFT code", "known_error": "On compounds with a large volume per atom in our tests, it missed measured formation enthalpies by 0.06 eV per atom and volumes by 1.7% on average."}, "notes": ["A learned potential took the relaxation's first steps, and DFT finished it. No distortion of lower symmetry was looked for, except any that an order of spins or orbitals brings, so the crystal may be unstable against one.", "The values with spin–orbit coupling rest on a further run, with no atom moved. All the others leave it out.", "The hull is built from a list of measured and predicted phases of these elements, in the same method. Most of those were relaxed by a learned potential and then loosely by DFT, which in a few left the potential's cell as it was.", "A label such as Cs1 counts that element's sites, in the structure's order.", "The formation energy is relative to bcc Cs, rhombohedral Sm, fcc Ac and trigonal Se.", "Our list of phases has no other structure of this formula, so none was compared.", "Sm is calculated as trivalent, with its 4f electrons held in the core, so their moment and levels are left out. Its PAW file is pslibrary's, regenerated with an added f projector that was set by agreement with VASP.", "Holding 4f in the core leaves false steps in formation energy from one lanthanide to the next. The energy above the hull mostly cancels these steps. A frozen 4f shell overstates the lanthanides' contraction. In our r²SCAN tests against measured cells, insulators' volumes were typically 2% too large with Pr or Nd and 1 to 2% too small with Dy to Tm, against 0.5% too large with Y, La or Lu. Sm's empty 4f level may really lie below the conduction band, and narrow the gap.", "Actinium has no stable isotope, so this crystal is radioactive.", "The gap in r²SCAN+rVV10 is usually too narrow, unless a real 4f level lies inside it.", "With spin–orbit coupling a gap in r²SCAN+rVV10 is usually too narrow, so it needn't be nearer the real one than the gap without.", "Its values with spin–orbit coupling are our DFT code's without it, plus the changes that VASP finds in r²SCAN, since our DFT code can't add it with our PAW files that hold 4f electrons in the core."], "structure": {"cell": {"a": 7.611, "b": 13.182, "c": 8.717, "beta": 106.94}, "sites": [["Cs", "2a", 0, 0, 0], ["Cs", "4g", 0, 0.3363, 0], ["Sm", "4h", 0, 0.1669, 0.5], ["Ac", "2d", 0, 0.5, 0.5], ["Se", "4i", 0.2157, 0, 0.6917], ["Se", "8j", 0.2386, 0.3259, 0.6932]], "relaxed_in": "r²SCAN+rVV10", "before_relaxation": {"source": "a calculated one from the Alexandria database", "space_group": "C2/m", "cell": {"a": 7.705, "b": 13.345, "c": 8.798, "beta": 107}, "sites": [["Cs", "2a", 0, 0, 0], ["Cs", "4g", 0, 0.3354, 0], ["Sm", "4h", 0, 0.1668, 0.5], ["Ac", "2d", 0, 0.5, 0.5], ["Se", "4i", 0.2163, 0, 0.6903], ["Se", "8j", 0.2374, 0.3264, 0.6912]]}}, "values": {"formation_energy_eV_per_atom": -2.053, "energy_above_hull_meV_per_atom": 8, "band_gap_eV": 2.3, "gap_is_direct": false, "least_direct_gap_eV": 2.56, "density_g_per_cm3": 5.56, "volume_Å3_per_atom": 34.86, "magnetic_order_without_4f_moments": "none", "formation_energy_with_spin_orbit_eV_per_atom": -2.044, "band_gap_with_spin_orbit_eV": 2.14, "least_direct_gap_with_spin_orbit_eV": 2.47, "dimensions_of_bonding": 3, "is_polar": false, "nearest_neighbours_Å": {"Sm–Se": 2.95, "Ac–Se": 3.1, "Cs–Se": 3.53}, "neighbours": {"Cs1": "6 Se (2 at 3.53 and 4 at 3.64 Å)", "Cs2": "6 Se (2 at 3.55, 2 at 3.63 and 2 at 3.65 Å)", "Sm": "6 Se (2 at 2.95 and 4 at 2.96 Å) [SmSe₆ octahedron, angles 84 to 93°]", "Ac": "6 Se at 3.10 Å [AcSe₆ octahedron, angles 84 to 96°]", "Se1": "2 Sm at 2.95 Å, 1 Ac at 3.10 Å and 3 Cs (1 at 3.53 and 2 at 3.63 Å)", "Se2": "2 Sm at 2.96 Å, 1 Ac at 3.10 Å and 3 Cs (1 at 3.55, 1 at 3.64 and 1 at 3.65 Å)"}, "lowest_mixture_of_other_formulas": [{"formula": "CsSmSe2", "space_group": "R-3m", "share_of_atoms": 0.667, "formation_energy_eV_per_atom": -2.04, "structure_is_by_analogy": true}, {"formula": "CsAcSe2", "space_group": "R-3m", "share_of_atoms": 0.333, "formation_energy_eV_per_atom": -2.103, "structure_is_from": "Alexandria"}], "energy_above_that_mixture_meV_per_atom": 8}, "notes_on_the_results": {"notes": ["Through its 6 Se, Sm shares edges with 3 Sm and 3 Ac. Through its 6 Se, Ac shares edges with 6 Sm. That count leaves out Cs.", "No moments survive from a start with parallel spins.", "The band gap is indirect, from Γ to the zone-boundary point k = (0, 1, 0). The least direct gap lies at a point near k = (0.5, 0.34, −0.49). Here k is in the reciprocal axes of the conventional cell.", "In VASP's r²SCAN, the gap with spin–orbit coupling is 2.20 eV, against 2.36 eV without it. Its band edges weren't searched for again with spin–orbit coupling, so its gap with that may be too wide."]}, "run_times": {"relaxation_and_ground_state": ["The learned potential PET-OMat, first guess at the structure, which DFT may not use (12 atoms): 11 s on 4 vCPUs (AMD EPYC).", "Our DFT code, r²SCAN+rVV10 single point (12 atoms, 3×3×3 k-mesh, spin-polarised): 77 s on 4 vCPUs (Intel Xeon).", "Our DFT code, r²SCAN+rVV10 single point (12 atoms, 100 k-points): 23 s on 16 vCPUs (Intel Xeon).", "Our DFT code, r²SCAN+rVV10 relaxation (12 atoms, 3×3×3 k-mesh, 8 steps): 2.1 min on 16 vCPUs (Intel Xeon).", "Our DFT code, r²SCAN+rVV10 single point with band energies, 3 runs (12 atoms, 3×3×3 k-mesh): from 18 s (bands at 45 k-points) to 22 s (bands at 73 k-points) on 16 vCPUs (Intel Xeon), summing to 59 s."]}}